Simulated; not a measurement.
{"formula": "GaCr3VTe8", "space_group": "R3m", "property": "lattice thermal conductivity", "of": {"temperature_K": 600}, "method": {"name": "the phonons' Boltzmann equation with three-phonon, four-phonon and isotope scattering but none by electrons or spins, and wave-like tunnelling between branches, on forces from r²SCAN+rVV10", "program": "The DFT code, phono3py 4.13 and FourPhonon 1.3, with our own scripts for the force constants", "known_error": "In our test on six metals, against the lattice's part in published calculations that have the electrons' scattering, three came within 15% and three were about 2 to 4 times too high, and four carbides and nitrides that we checked for their high values were 4 to 9 times too high."}, "notes": ["The crystal is taken as perfectly ordered, and any mixing of its elements on one kind of site, as in a solid solution, would usually lower the conductivity, and greatly if their masses differ widely.", "The conductivity is a mean over directions, for the perfect lattice as it is at 0 K, whether or not that survives to this temperature.", "The force constants were fitted to the forces in 108 randomly displaced supercells, without the long-range forces of Born charges, which need a gap.", "The forces are those of the ferromagnetic state that was calculated, at 0 K. Heat that the spins carry is left out, and so is their scattering of phonons. That scattering would lower the lattice's part, above all where the spins are disordered.", "The strongest bonds set the cubic forces' share, which says little of a loosely held atom.", "The carriers' medians are weighted by the heat that each mode carries, and that of the free path needn't be the product of the other two. These medians follow whichever modes still carry the heat, so more scattering can raise them.", "Branches are counted from the lowest at each wavevector.", "The phonons' mesh has 729 wavevectors, and a listed mode's share of the heat is that of all its equivalent wavevectors together. The modes nearest Γ also stand for the longer waves that the mesh misses, so their shares, and those of the lowest frequencies, depend on the mesh. The four-phonon rates are sampled at random, so the lifetime and share of a mode that is scattered mostly that way can be far off.", "Tunnelling between branches is in the conductivity, and is left out of the shares of the heat and of the medians.", "An element's sites are numbered in the order in which the structure lists them.", "The heat capacity and the diffusivity too are the vibrations' alone.", "The supercells' electrons are smeared by 0.2 eV, which weakens any anomaly that comes from the Fermi surface.", "Wavevectors q are in the reciprocal axes of the conventional cell.", "The values leave out spin–orbit coupling.", "The remaining notes are on the crystal's structure and ground state.", "r²SCAN+rVV10 can give a metal moments that are too large, or that the real one lacks, and can choose the wrong order."], "caution": "Some of these results are doubtful; see the notes after them.", "values": {"conductivity_W_per_m_K": 0.69, "conductivity_by_axis_W_per_m_K": {"a": 0.67, "b": 0.67, "c": 0.73}, "isotopically_pure_conductivity_W_per_m_K": 0.69, "conductivity_in_100_nm_grains_W_per_m_K": 0.58, "frequency_below_which_heat_is_carried_in_100_nm_grains_cm-1": {"50%": 36, "90%": 81}, "percent_of_heat_by_the_lowest_three_branches_in_100_nm_grains": 75, "lattice_thermal_diffusivity_mm2_per_s": 0.45, "isochoric_heat_capacity_MJ_per_m3_K": 1.53, "heat_carriers": {"median_free_path_nm": 13, "median_speed_km_per_s": 1.8, "median_lifetime_ps": 6.1, "percent_of_heat_capacity_that_carries_half_the_heat": 0.67}, "frequency_below_which_heat_is_carried_cm-1": {"50%": 31, "90%": 74}, "percent_of_heat_by_frequency_cm-1": {"0 to 20": 23, "20 to 30": 24, "30 to 40": 20, "40 to 50": 10, "50 to 60": 5, "60 to 70": 5, "70 to 80": 3, "80 to 90": 2, "90 to 100": 1, "over 100": 5}, "percent_of_heat_by_branch": {"1": 15, "2": 35, "3": 30, "4": 3, "5": 3, "6": 3, "7 to 39": 12}, "modes_that_carry_the_most_heat": [{"branch": 3, "at": "q = (0, 0, 1/3)", "equivalent_wavevectors": 2, "frequency_cm-1": 20, "speed_km_per_s": 3.5, "lifetime_ps": 44, "percent_of_heat": 6.5}, {"branch": 3, "at": "q = (1/9, 0, 0)", "equivalent_wavevectors": 6, "frequency_cm-1": 19, "speed_km_per_s": 3.5, "lifetime_ps": 16, "percent_of_heat": 5.8}, {"branch": 2, "at": "q = (1/9, 0, 0)", "equivalent_wavevectors": 6, "frequency_cm-1": 10, "speed_km_per_s": 1.9, "lifetime_ps": 37, "percent_of_heat": 4.1}, {"branch": 2, "at": "q = (0, 1/9, 1/3)", "equivalent_wavevectors": 6, "frequency_cm-1": 16, "speed_km_per_s": 2.0, "lifetime_ps": 35, "percent_of_heat": 3.9}, {"branch": 2, "at": "q = (1/9, 0, 1/3)", "equivalent_wavevectors": 6, "frequency_cm-1": 16, "speed_km_per_s": 2.0, "lifetime_ps": 30, "percent_of_heat": 3.4}, {"branch": 3, "at": "q = (0, 1/9, 1/3)", "equivalent_wavevectors": 6, "frequency_cm-1": 26, "speed_km_per_s": 3.1, "lifetime_ps": 8.6, "percent_of_heat": 2.3}, {"branch": 3, "at": "q = (1/9, 1/9, 1/3)", "equivalent_wavevectors": 12, "frequency_cm-1": 36, "speed_km_per_s": 3.0, "lifetime_ps": 4.8, "percent_of_heat": 1.9}, {"branch": 3, "at": "q = (1/9, 1/9, 0)", "equivalent_wavevectors": 6, "frequency_cm-1": 32, "speed_km_per_s": 3.1, "lifetime_ps": 7.9, "percent_of_heat": 1.9}], "heat_capacity_weighted_anharmonic_linewidth_percent_of_frequency": 4.5, "that_linewidth_without_four_phonon_scattering_percent": 2.8, "cubic_forces_at_classical_thermal_displacements_percent_of_harmonic": 28, "four_phonon_percent_of_heat_carrying_phonons_scattering": 25, "tunnelling_percent_of_conductivity": 20}, "structure": {"cell": {"a": 7.923, "c": 19.185}, "sites": [["Ga", "3a", 0, 0, 0], ["Cr", "9b", 0.1568, 0.8432, 0.4583], ["V", "3a", 0, 0, 0.6056], ["Te", "3a", 0, 0, 0.3743], ["Te", "3a", 0, 0, 0.8635], ["Te", "9b", 0.1505, 0.8495, 0.7075], ["Te", "9b", 0.1645, 0.8355, 0.2031]], "relaxed_in": "r²SCAN+rVV10", "starting_structure": "a calculated one, made by putting other elements into a structure from the Materials Project or the Crystallography Open Database and relaxing it with the learned potential PET-OMat"}, "ground_state": {"method": "r²SCAN+rVV10", "program": "dft", "energy_above_hull_meV_per_atom": 20, "magnetic_order": "ferromagnetic"}, "notes_on_the_results": {"notes": ["In r²SCAN+rVV10 the crystal has no gap, or one of under 0.1 eV. Heat that electrons carry, which is most of a good metal's, is left out, and so is their scattering of phonons. In our test, InAs, InSb and black phosphorus, whose calculated gaps are under 0.1 eV, came within 13% of their measured conductivities. Cu, TiC and θ-TaN came within 15% of the lattice's part in published calculations that have that scattering, but W was 4 times as high. Al was about 2 to 3.5 times as high as published even without it. TiN, HfN, TaC and NbC, which were checked for their high values, were 4 to 9 times as high as published lattice parts.", "The conductivity would be 30% higher without four-phonon scattering, and unchanged in the relaxation-time approximation.", "Our own correction for the longest sound waves, which phono3py's mesh samples poorly, gives 11% of the conductivity.", "The grains' walls are taken to scatter every phonon. The conductivity in grains includes 0.14 W/(m K) of tunnelling, which was calculated again with the walls' scattering added to the modes' widths.", "Tunnelling isn't calculated again for the mean values without four-phonon scattering and with one isotope of each element, but is held at 0.14 W/(m K).", "By the fitted force constants, the lowest optical mode at Γ is 60 cm⁻¹, moving the atoms mostly perpendicular to c, with 75% of its kinetic energy on Te (37% on Te4 and 34% on Te3) and 13% on Cr; and the lowest mode of the waves that double the cell, at q = (0, 0, 3/2), is 35 cm⁻¹, moving the atoms mostly perpendicular to c, with 79% of its kinetic energy on Te (36% on Te3 and 21% on Te4) and 14% on Cr. Under 40 cm⁻¹ the fit can be off by tens of cm⁻¹, and can hide a weak instability. A mode can be low because its atoms are heavy, so these shares needn't show which atom is held most loosely.", "At 600 K its phonons are strongly damped. Heat then also shifts their frequencies, which is left out, and can change the value by a third or more.", "In its harmonic spectrum, by frozen waves, a mode at Γ or on the zone's boundary is too soft, beside the calculation's noise, to be sure of its frequency or that it's real.", "The remaining notes are on the crystal's structure and ground state.", "The V ions lie on a symmetry axis and, by a rough count from the net moment, may have their d level partly filled, and no run started from a Jahn–Teller distortion that alternates from ion to ion. So r²SCAN+rVV10 could have missed a gap that needs such a distortion, or an order of the orbitals or charges.", "Spin–orbit coupling takes the ground state's density of states at the Fermi level from 0.15 to 0.26 per eV per atom."]}, "run_times": {"this_property": ["Drawing of randomly displaced supercells: 1 s on 4 vCPUs (Intel Xeon).", "r²SCAN+rVV10 single point, 112 runs (spin-polarised): from 44 s (52 atoms, 9 k-points) to 4.6 min (65 atoms, 24 k-points) on 16 vCPUs, summing to 3.4 h.", "phono3py and FourPhonon, phonon Boltzmann transport with three-phonon scattering and randomly sampled four-phonon processes, after a fit of force constants to given forces (13 atoms, 729 three-phonon q-points): 5.2 min on 16 vCPUs (AMD EPYC).", "Together these used 57 vCPU-hours."]}}